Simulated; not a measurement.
{"formula": "PtSi2", "space_group": "Pnnm", "property": "Raman spectrum", "method": {"name": "harmonic modes at Γ, from force constants by perturbation theory in r²SCAN", "program": "The DFT code, with our own scripts for the modes and their symmetries", "known_error": "In our tests on 8 metals, half of 23 measured Raman lines were met within 2.1%, but three were 13 to 15% off."}, "notes": ["Only a few kinds of bond are examined in naming a mode's motion, so it may also stretch others.", "The lines' areas aren't calculated.", "The k-points can move a metal's low modes far: in our tests a denser mesh raised one by half in one metal, and made a large imaginary one real in another.", "The values leave out spin–orbit coupling."], "caution": "Some of these results are doubtful; see the notes after them.", "values": {"lines_allowed_by_symmetry": 6, "strongest_line_cm-1": null, "strongest_line_percent_of_area": null, "strongest_line_efficiency_1e-9_per_cm_per_sr": null, "total_efficiency_1e-9_per_cm_per_sr": null, "lines": [{"frequency_cm-1": 190, "symmetry": "B2g", "kinetic_energy_and_motion": "Si 100%"}, {"frequency_cm-1": 193, "symmetry": "B3g", "kinetic_energy_and_motion": "Si 100%"}, {"frequency_cm-1": 337, "symmetry": "Ag", "kinetic_energy_and_motion": "Si 100%; stretches Pt–Si"}, {"frequency_cm-1": 411, "symmetry": "B1g", "kinetic_energy_and_motion": "Si 100%; stretches Pt–Si"}, {"frequency_cm-1": 439, "symmetry": "Ag", "kinetic_energy_and_motion": "Si 100%; stretches Si–Si"}, {"frequency_cm-1": 452, "symmetry": "B1g", "kinetic_energy_and_motion": "Si 100%; stretches Si–Si and Pt–Si"}], "optical_modes_by_where_symmetry_allows_them": {"Raman": "2Ag + 2B1g + B2g + B3g", "infrared": "B1u + 3B2u + 3B3u", "neither Raman nor infrared": "2Au"}}, "structure": {"cell": {"a": 5.621, "b": 6.05, "c": 2.821}, "sites": [["Pt", "2a", 0, 0, 0], ["Si", "4g", 0.1629, 0.3773, 0]], "relaxed_in": "r²SCAN", "starting_structure": "a calculated one from the Alexandria database"}, "ground_state": {"method": "r²SCAN", "program": "dft", "energy_above_hull_meV_per_atom": 42, "magnetic_order": "none"}, "notes_on_the_results": {"notes": ["In r²SCAN the crystal has no gap, so any laser would be in resonance.", "A separate calculation of its harmonic spectrum, by frozen waves, found no imaginary mode at its own wavevectors.", "The remaining notes are on the crystal's structure and ground state.", "Another structure of this formula, one built by analogy with a form of NiSi₂, in space group Fm-3m, lies 11 meV per atom below the crystal."]}, "run_times": {"this_property": ["r²SCAN DFPT Γ-point phonons with their ground state (6 atoms, 864 k-points): 4.2 min on 16 vCPUs (Intel Xeon)."]}}